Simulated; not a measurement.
{"formula": "MgCoSnO4", "space_group": "Imma", "property": "electronic permittivity and Born charges", "method": {"name": "HSE06 perturbation theory, with the ions held, on the structure from r²SCAN+U (U = 2.3 eV on Co), in its magnetic order", "program": "dft", "known_error": "In our tests of HSE06 on 15 magnetic insulators, beside four in which it gave no value or didn't finish, the electronic permittivity was typically 6% from the measured one, and no crystal's mean error was much over 10%, except in two compounds of Eu, whose values were 20 and 51% too high."}, "notes": ["The indices and the reflectance, at normal incidence, hold well below the gap and above the vibrations, and the polarisability is by Clausius and Mossotti's relation. A single permittivity is a mean over directions, and the single index and the reflectance follow from the mean electronic permittivity. The principal indices are listed lowest first, and the birefringence is their spread.", "Tensors have x along a and y in the plane of a and b, and a Born tensor is that of the atom at its site's listed position, with a row for each direction of the field. An element's sites are numbered in the structure's order.", "The structure's stability wasn't tested in HSE06.", "The values leave out spin–orbit coupling.", "The remaining notes are on the crystal's structure and ground state.", "In our tests on oxides, the gap in r²SCAN with a U missed measured ones by 0.5 eV on average, and was about as often too wide as too narrow.", "r²SCAN+U can choose the wrong magnetic order, or give one to a crystal that really has none."], "values": {"electronic_permittivity": 3.5, "refractive_index": 1.87, "principal_refractive_indices": [1.834, 1.87, 1.907], "birefringence": 0.073, "reflectance_below_the_gap": 0.092, "electronic_polarisability_Å3_per_formula_unit": 8.87, "electronic_permittivity_tensor": [[3.36, 0, 0], [0, 3.64, 0], [0, 0, 3.5]], "born_charges_e": [{"site": "Mg", "mean": 2.18, "tensor": [[2.28, 0, 0], [0, 2.09, 0], [0, 0, 2.19]]}, {"site": "Co", "mean": 1.99, "tensor": [[2.29, 0, 0.43], [0, 1.9, 0], [0.56, 0, 1.79]]}, {"site": "Sn", "mean": 3.73, "tensor": [[2.98, 0, 0], [0, 4.49, 0.57], [0, 0.48, 3.71]]}, {"site": "O1", "mean": -1.94, "tensor": [[-1.82, 0, 0], [0, -2.04, -0.08], [0, -0.06, -1.96]]}, {"site": "O2", "mean": -2.01, "tensor": [[-1.95, 0, 0.07], [0, -2.2, 0], [0.07, 0, -1.88]]}]}, "structure": {"cell": {"a": 6.03, "b": 6.221, "c": 8.714}, "sites": [["Mg", "4e", 0, 0.25, 0.6369], ["Co", "4c", 0.25, 0.25, 0.25], ["Sn", "4a", 0, 0, 0], ["O", "8h", 0, 0.0151, 0.2335], ["O", "8i", 0.2327, 0.25, 0.0007]], "relaxed_in": "r²SCAN+U (U = 2.3 eV on Co)", "starting_structure": "a calculated one from the Alexandria database"}, "ground_state": {"method": "r²SCAN+U", "program": "dft", "energy_above_hull_meV_per_atom": 6, "magnetic_order": "antiferromagnetic"}, "run_times": {"this_property": ["HSE06 single point (28 atoms, 18 k-points, spin-polarised): 4.4 min on 16 vCPUs (AMD EPYC).", "HSE06 DFPT permittivity and Born charges with their ground state (28 atoms, 18 k-points, further k-points of its own for the field's response, spin-polarised): 3.7 min on 32 vCPUs (AMD EPYC).", "Together these used 3.1 vCPU-hours."]}}